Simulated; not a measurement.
{"reaction": "Al(Me-amd)3 → Al(Me-amd)2 + Me-amd", "what": "Loss of Me-amd from tris(N,N'-dimethylacetamidinato)aluminium as a radical, in the gas", "ligands": {"Me-amd": "N,N'-dimethylacetamidinato"}, "about": "Each species is calculated as one uncharged molecule in vacuum, in its lowest form found, whatever its form in a real solid, liquid or vapour. Molecules are chosen to fill series, and some have never been made.", "series": ["Loss of Me-amd from M(Me-amd)3 as a radical, in the gas", "Loss of X from AlX3 as a radical, in the gas", "Loss of Me-amd from Al(Me-amd)Z2 as a radical, in the gas"], "method": {"program": "The DFT code, in Gaussian basis sets, with all electrons and scalar relativity (X2C).", "structures": "Shapes, conformers and spins were searched with the learned potential OrbMol-v2. The lowest few of each spin were then relaxed in PBE0-D3(BJ), which also gave the harmonic vibrations. That used x2c-TZVPPall on C and H, and the energies' basis on other atoms.", "energies": "Single points on those structures, each with a search for lower electronic states, in x2c-TZVPPall (quadruple zeta from K on) with added diffuse functions, and with no counterpoise correction. Open shells are unrestricted, and so is a singlet where that lowers it. Each species has the spin that is lowest in ωB97M-V, which is the main method. ωB97M(2) is a double hybrid.", "thermal_terms": "An ideal gas at 1 bar, of rigid rotors with PBE0-D3(BJ)'s unscaled harmonic vibrations. The entropy of modes under about 100 cm⁻¹ is damped by Grimme's formula. Only one conformer counts, so entropies and free energies of floppy molecules are rough. All the methods share these terms, and the spin–orbit shift.", "charges_and_bond_orders": "Intrinsic charges and spin populations come from the DFT code's own form of intrinsic atomic orbitals, and bond orders are Wiberg–Mayer indices in similar orbitals.", "spin_orbit_coupling": "Only degenerate radicals' first-order lowering is counted, from their PBE0 orbitals, or for a free atom from the DFT code's built-in PBE atom."}, "check_against_measurements": "This reaction counts as unchecked, as the check had too few cases like it. On 36 measured main-group bond enthalpies (nearly all to H, halogens or alkyls, and none of them to Ga or In), ωB97M-V is off by a mean of 10 kJ/mol (3.1%), and passes the marks that were set beforehand.", "check_of_the_search": "Of 139 random reactions that were searched again, with 2.5 times the effort and other random starts, 0 of 263 species and 2 of 32 saddles came out over 4 kJ/mol lower. The largest fall in a barrier was 41 kJ/mol (13%). The reaction enthalpies moved by a mean of 0.1 kJ/mol (0.04%). That leaves out 1 whose repeat hadn't ended.", "products_less_reactants": {"enthalpy_at_298_K_kJ_per_mol": {"ωB97M-V": 473.9, "PBE0-D3(BJ)": 440.0, "r²SCAN-D4": 429.7, "ωB97M(2)": 464.8}, "agreement": "The 4 values agree on its sign. They span 44 kJ/mol, or 9% of ωB97M-V's.", "its_parts_kJ_per_mol": {"ωB97M-V electronic energy": 485.1, "spin–orbit shift": 0.0, "PBE0-D3(BJ) zero-point energy": -10.2, "heating to 298 K": -1.0}, "PBE0-D3(BJ)_entropy_at_298_K_J_per_mol_K": 210, "ωB97M-V_Gibbs_energy_at_1_bar_kJ_per_mol": {"298 K": 411, "500 K": 365, "700 K": 319}, "D3(BJ)_dispersion's_part_of_PBE0's_value_kJ_per_mol": 30.2}, "the_broken_bond_in_PBE0-D3(BJ)": {"ligand": "Me-amd", "binds": "by 2 of its 2 possible donor atoms", "distances_Å": {"Al–N": [1.988, 1.991]}, "sum_of_those_bonds'_orders": 0.86, "ligand's_intrinsic_charge_e": -0.37, "ligand's_Bader_charge_e": -0.84, "electronic_energy_to_part_the_unrelaxed_fragments_kJ_per_mol": 495, "their_relaxation_afterwards_kJ_per_mol": {"the rest": -12, "the ligand": -32}}, "ceilings_on_the_rate": {"method": "A rough ceiling, as no path was searched: the equilibrium constant, times the rate at which the two products would rejoin if every collision of hard spheres 5 Å across did so, and at most kT/h. A barrier to rejoining, a change of spin or the need to line up makes the real rate lower, perhaps by powers of ten. It's the forward rate alone, in the high-pressure limit, so a small molecule at a reactor's pressure can be far slower, and a surface far faster. The rates aren't checked against measurements, and an error of 10 kJ/mol changes one 8-fold at 300 °C. The methods share their entropies, whose error can be tenfold too, and isn't in the spread.", "200 °C": {"log10_of_the_rate_per_s": {"ωB97M-V": -31.3, "PBE0-D3(BJ)": -27.6, "r²SCAN-D4": -26.4, "ωB97M(2)": -30.3}, "spread_across_methods_in_powers_of_ten": 4.9, "in_ωB97M-V": {"set_by": "the products' parting", "ΔH_kJ_per_mol": 472, "log10_of_the_prefactor_of_exp(−ΔH/RT)_per_s": 20.8}}, "300 °C": {"log10_of_the_rate_per_s": {"ωB97M-V": -22.1, "PBE0-D3(BJ)": -19.0, "r²SCAN-D4": -18.1, "ωB97M(2)": -21.3}, "spread_across_methods_in_powers_of_ten": 4.0, "in_ωB97M-V": {"set_by": "the products' parting", "ΔH_kJ_per_mol": 471, "log10_of_the_prefactor_of_exp(−ΔH/RT)_per_s": 20.9}}, "400 °C": {"log10_of_the_rate_per_s": {"ωB97M-V": -15.6, "PBE0-D3(BJ)": -13.0, "r²SCAN-D4": -12.2, "ωB97M(2)": -14.9}, "spread_across_methods_in_powers_of_ten": 3.4, "in_ωB97M-V": {"set_by": "the products' parting", "ΔH_kJ_per_mol": 470, "log10_of_the_prefactor_of_exp(−ΔH/RT)_per_s": 20.9}}}, "species": [{"species": "Al(Me-amd)3", "name": "tris(N,N'-dimethylacetamidinato)aluminium", "formula": "C12H27AlN6", "spin": "singlet", "starts_relaxed": {"by the learned potential": 32, "by DFT, until clearly higher": 1}, "in_PBE0-D3(BJ)": {"bonds_to_the_centre": [{"ligand": "Me-amd", "count": 3, "binds": "by 2 of its 2 possible donor atoms", "distances_Å": {"Al–N": [1.988, 1.991]}, "sum_of_those_bonds'_orders": 0.86, "ligand's_intrinsic_charge_e": -0.37}], "angles_degrees": {"N–Al–N": [66, 99, 158, 159]}, "centre's_charge_e": {"intrinsic": 1.12, "Bader": 2.52}, "dipole_moment_D": 0.01, "highest_filled_level_eV": -5.2, "orbital_gap_eV": 4.91, "zero_point_energy_kJ_per_mol": 1034.4, "entropy_at_298_K_J_per_mol_K": 723, "strongest_harmonic_infrared_bands_[cm⁻¹,km/mol]": [[496, 273], [1290, 280], [1612, 400], [1635, 990], [2978, 732]], "atoms_Å": "Al 0.000 0.000 0.000; C 1.714 -2.035 -1.873; N 0.781 -1.606 -0.879; C -0.069 -2.401 -0.258; C -0.127 -3.887 -0.393; N -0.879 -1.706 0.519; C -1.830 -2.302 1.402; H 1.235 -2.506 -2.741; H 2.463 -2.739 -1.487; H 2.254 -1.161 -2.240; H 0.020 -4.356 0.583; H 0.628 -4.264 -1.080; H -1.113 -4.194 -0.749; H -1.365 -2.929 2.176; H -2.569 -2.925 0.880; H -2.377 -1.511 1.915; C 2.489 -0.331 2.069; N 1.262 0.166 1.530; C 0.432 0.965 2.171; C 0.676 1.578 3.511; N -0.667 1.164 1.466; C -1.701 2.068 1.855; H 2.944 -0.999 1.336; H 2.353 -0.910 2.992; H 3.219 0.461 2.282; H 1.643 1.292 3.919; H 0.631 2.666 3.437; H -0.106 1.273 4.211; H -2.157 1.810 2.820; H -2.491 2.042 1.105; H -1.358 3.110 1.928; C -2.489 0.275 -2.076; N -1.238 0.568 -1.451; C -0.354 1.433 -1.912; C -0.551 2.334 -3.087; N 0.750 1.405 -1.189; C 1.839 2.309 -1.379; H -2.990 -0.502 -1.498; H -3.166 1.139 -2.112; H -2.382 -0.103 -3.101; H 0.213 2.138 -3.842; H -0.439 3.376 -2.781; H -1.533 2.205 -3.539; H 2.278 2.248 -2.384; H 1.562 3.360 -1.209; H 2.626 2.065 -0.665"}}, {"species": "Al(Me-amd)2", "name": "bis(N,N'-dimethylacetamidinato)aluminium", "formula": "C8H18AlN4", "spin": "doublet", "⟨S²⟩_in_ωB97M-V": 0.751, "starts_relaxed": {"by the learned potential": 32, "by DFT, until clearly higher": 1}, "in_PBE0-D3(BJ)": {"bonds_to_the_centre": [{"ligand": "Me-amd", "count": 2, "binds": "by 2 of its 2 possible donor atoms", "distances_Å": {"Al–N": [1.925, 2.003]}, "sum_of_those_bonds'_orders": 0.97, "ligand's_intrinsic_charge_e": -0.36}], "angles_degrees": {"N–Al–N": [67, 102, 120, 160]}, "centre's_charge_e": {"intrinsic": 0.72, "Bader": 1.82}, "centre's_intrinsic_spin_population": 0.83, "dipole_moment_D": 2.56, "highest_filled_level_eV": -3.37, "orbital_gap_eV": 2.86, "zero_point_energy_kJ_per_mol": 690.1, "entropy_at_298_K_J_per_mol_K": 572, "strongest_harmonic_infrared_bands_[cm⁻¹,km/mol]": [[1436, 182], [1560, 179], [1612, 522], [2996, 434], [3042, 138]], "atoms_Å": "Al 0.000 0.000 0.000; C 1.186 1.915 2.255; N 0.630 0.737 1.663; C 0.202 -0.313 2.359; C 0.187 -0.366 3.848; N -0.253 -1.246 1.548; C -0.896 -2.449 1.987; H 2.108 1.710 2.813; H 0.492 2.421 2.936; H 1.439 2.619 1.462; H -0.584 0.306 4.235; H 1.142 -0.028 4.252; H -0.018 -1.371 4.213; H -1.767 -2.265 2.627; H -0.214 -3.112 2.533; H -1.250 -2.995 1.113; C 0.924 2.445 -1.979; N 0.915 1.154 -1.358; C 1.471 0.080 -1.880; C 2.247 0.027 -3.151; N 1.192 -0.991 -1.141; C 1.656 -2.311 -1.440; H 0.321 3.126 -1.378; H 0.496 2.442 -2.989; H 1.933 2.871 -2.043; H 2.526 1.021 -3.493; H 3.149 -0.572 -3.023; H 1.648 -0.452 -3.931; H 1.315 -2.674 -2.418; H 1.271 -2.996 -0.685; H 2.750 -2.387 -1.421"}}, {"species": "Me-amd", "name": "the neutral radical of the N,N'-dimethylacetamidinato ligand", "formula": "C4H9N2", "smiles": "C[N]C(C)=NC", "spin": "doublet", "⟨S²⟩_in_ωB97M-V": 0.786}], "run_times": ["search over shapes, conformers and spins, with the learned potential OrbMol-v2, 3 runs (15 to 46 atoms): 58 to 558 s each on 4 vCPUs (AMD EPYC).", "PBE0-D3(BJ) relaxations and vibrations, in the DFT code, 2 runs (31 to 46 atoms): 606 to 638 s each on 16 vCPUs (AMD EPYC).", "single points in four functionals, with PBE0's charges and bond orders, in the DFT code, 2 runs (31 to 46 atoms): 134 to 579 s each on 16 vCPUs (AMD EPYC).", "PBE0-D3(BJ) relaxations and vibrations, in the DFT code (15 atoms): 69 s on 4 vCPUs (AMD EPYC).", "single points in four functionals, with PBE0's charges and bond orders, in the DFT code (15 atoms): 68 s on 4 vCPUs (AMD EPYC).", "PBE0-D3(BJ) single points of the two unrelaxed fragments, in the DFT code (31 atoms): 22 s on 16 vCPUs (AMD EPYC)."]}